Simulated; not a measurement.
{"series": "The resistivity of foreign atoms between the sites of Cu", "what_changes": "the foreign element", "about": "These values are gathered from the members' own records, and the series may have further members that aren't given here. A pair of members is compared in the methods that have both. The methods disagree on it if two put it in opposite orders, each by more than any stated margin, and it's otherwise too close to tell if one is within that margin. Signs are counted likewise. A percentage is null where the mean size is within the margin. Agreement between methods doesn't show that they're right.", "quantities": [{"quantity": "the added resistivity in the dilute limit, in µΩ·cm per at.%, as a mean over directions", "methods_and_checks": ["The cold residual resistivity of a lone relaxed defect, by plane-wave PAW DFT, with no spin–orbit coupling. This method passed its lab check on elemental metals. The main method differed from the measured residual resistivities of 67 solutes and vacancies, in 12 elemental metals, by 30% on average, where our limit for passing is 35%. The 6 vacancies were off by a factor of 1.6 on average (5 too high), and the 12 solutes in cobalt by a factor of 1.6 on average (11 too low). The worst was a magnetic solute, too low by a factor of 4.9 in r²SCAN, but within a quarter in three other functionals. The main method differed from 6 less certain values, among them Ru's only two, by a factor of 2.3 on average. We found no measurement for Rh, Ir or a compound."], "members": [{"member": "H", "r²SCAN": 1.36, "PBEsol": 1.23, "RPBE": 1.43, "LAK": 1.55}, {"member": "B", "r²SCAN": 4.74, "PBEsol": 4.6, "RPBE": 4.79, "LAK": 5.11}, {"member": "C", "r²SCAN": 8.23, "PBEsol": 8.11, "RPBE": 8.38, "LAK": 8.59}, {"member": "N", "r²SCAN": 9.32, "PBEsol": 9.26, "RPBE": 9.36, "LAK": 9.47}, {"member": "O", "r²SCAN": 6.78, "PBEsol": 6.71, "RPBE": 6.68, "LAK": 6.86}, {"member": "F", "note": "Another form lies within 0.04 eV, and may be the real one.", "r²SCAN": 4.21, "PBEsol": 4.01, "RPBE": 4.04, "LAK": 4.34}, {"member": "P", "note": "A host atom has moved 0.84 Å from its site, so the name says only how the defect began, and the method is less reliable for it. Its r²SCAN energy of formation is about 0.5 eV lower than in the small cell, and so may not have converged.", "r²SCAN": 9.39, "PBEsol": 9.13, "RPBE": 9.36, "LAK": 9.81}, {"member": "S", "note": "Its r²SCAN energy of formation is about 0.4 eV lower than in the small cell, and so may not have converged.", "r²SCAN": 9.93, "PBEsol": 9.8, "RPBE": 9.86, "LAK": 10.1}, {"member": "Cl", "note": "Its r²SCAN energy of formation is about 0.4 eV lower than in the small cell, and so may not have converged.", "r²SCAN": 8.23, "PBEsol": 8.16, "RPBE": 7.97, "LAK": 8.2}], "agreement": {"margin": 0.1, "all methods": {"on_each_member's_sign": {"agree": 9, "disagree": 0}, "on_each_pair's_order": {"agree": 34, "disagree": 1, "too_close_to_tell": 1}}, "PBEsol against r²SCAN": {"on_each_member's_sign": {"agree": 9, "disagree": 0}, "on_each_pair's_order": {"agree": 34, "disagree": 0, "too_close_to_tell": 2}, "mean_difference": -0.131, "mean_absolute_difference_as_percent_of_the_mean_size": 1.9, "mean_absolute_difference_in_changes_between_members_as_percent_of_their_mean_size": 2.2}, "RPBE against r²SCAN": {"on_each_member's_sign": {"agree": 9, "disagree": 0}, "on_each_pair's_order": {"agree": 34, "disagree": 0, "too_close_to_tell": 2}, "mean_difference": -0.0356, "mean_absolute_difference_as_percent_of_the_mean_size": 1.5, "mean_absolute_difference_in_changes_between_members_as_percent_of_their_mean_size": 4.6}, "LAK against r²SCAN": {"on_each_member's_sign": {"agree": 9, "disagree": 0}, "on_each_pair's_order": {"agree": 34, "disagree": 0, "too_close_to_tell": 2}, "mean_difference": 0.204, "mean_absolute_difference_as_percent_of_the_mean_size": 3.1, "mean_absolute_difference_in_changes_between_members_as_percent_of_their_mean_size": 5.2}}}]}